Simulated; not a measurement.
{"material": "amorphous La₂Si₂O₇", "defect": "Nb in place of La", "method": "These results are calculated by density functional theory, in the hybrid HSE06 unless a key names another functional. The film is modelled by 6 periodic cells, with no surface, which were chosen from 8 for a low energy, a wide gap and few dangling bonds. First the learned potential PET-MAD-S 1.6 quenched them from the melt at about 70 K/ps, with springs to keep hot anions from pairing. r²SCAN then aged each by keeping whichever of over 100 local disturbances lowered it, and r²SCAN+rVV10 relaxed it to zero stress. Plain r²SCAN then relaxed its atoms once more. Each site is a random La atom of a cell. The film only relaxes about the defect, and isn't melted or annealed with it, so an impurity that was there during growth may be bonded otherwise. Our plane-wave PAW DFT code relaxed each charge at fixed volume and spin, first in r²SCAN (500 eV) from distorted starts and from the neighbouring charges' structures, and then in HSE06 (450 eV) from the best of those, at Γ. Spin–orbit coupling and zero-point motion are left out. Charged cells have Kumagai and Oba's correction, and vertical levels that of Gake et al., both in our own code, with the film's dielectric constants from perturbation theory in r²SCAN, at Γ in one to three of its cells.", "known_error": "In our tests, mostly on vacancies, H and main-group guests in oxides and nitrides, a site's thermodynamic level in HSE06 moved by 0.05 eV in VASP at the same structures (root mean square), by 0.2 in a cell four times as large, and by 0.2 with 60% more starts, which moved a mean of six sites by 0.1. Most hardly moved, and a few by 1 eV or more. Those starts moved HSE06's vertical levels by 0.4 eV, and formation energies in both HSE06 and r²SCAN by 0.2, apart from two sites in Si₃N₄. Where we compared them, HSE06's gaps of such cells lay from about 1.5 eV under measured ones (SiO₂ and AlN) to about 1 over (Nb₂O₅), so whether a level near an edge is in a real film's gap isn't settled.", "check_against_measurements": "In HSE06, eleven vertical levels in amorphous oxides were 0.9 eV from measured absorption, photoemission and detrapping energies (root mean square), which misses our bar of 0.6, though an absorption also has the attraction that these leave out. The error in a change was 1.2 eV, against 2.1 for predicting none. HSE06's thermodynamic levels in two silicate glasses failed against redox potentials in melts: under 80% of pairs were in order, and changes were worse than predicting none. A melt compensates each charge and these cells don't, and the errors follow the defect's charge, by about 1 eV for each unit.", "definitions": "A level is the Fermi level at which two relaxed charges are equal in energy, whatever barrier lies between them. A vertical level keeps the atoms of its first charge, and has no attraction between electron and hole. Each method's edges are its own highest filled and lowest empty levels of the same cell with nothing added. They can be tail states, and they and the film's own traps can lie on the miscoordinated atoms that a fast quench leaves. U is the level at which a charge gains an electron less that at which it loses one. It is given only at sites where every carrier is on or beside the defect, and the spin on the Nb changes in both steps with no bond between anions made or broken, so its mean needn't be the difference of the mean levels. A carrier counts as spread if under about half of it lies in a sphere of 15 atoms' volume. So small a cell can't hold a shallow, hydrogen-like state. A state with no unpaired electron is spin-restricted. Each method has its own state of each charge, which is the lowest that it found, except that one with a spread carrier has to be 0.7 eV lower to count, and one with a carrier trapped elsewhere 0.5 eV. Charges that weren't tried can be lower, as the film itself can trap further carriers. A bond is any contact within 0.45 Å of the covalent radii's sum that no third atom bridges at over 80°. Formation energies have the Fermi level at the method's own valence edge, and exchange atoms with bcc Nb and double hcp La. They leave out what the glass itself gained, where undoing the defect shows a gain. If the Nb held all the change, its formal valence would be the charge plus 3.", "charges_tried": ["+2", "+1", "0", "−1"], "sites": 6, "levels": [{"charges": "+2/+1", "above_valence_edge_in_hse06_ev": {"mean": 3.26, "standard_deviation": 0.15, "sites": 6}, "below_conduction_edge_in_hse06_ev": {"mean": 2.57, "standard_deviation": 0.28, "sites": 6}, "above_valence_edge_by_site_in_hse06_ev": [3.3, 3.33, 3.2, 3.43, 3.34, 2.99], "above_valence_edge_in_r2scan_ev": {"mean": 2.64, "standard_deviation": 0.18, "sites": 6}}, {"charges": "+1/0", "above_valence_edge_in_hse06_ev": {"mean": 4.13, "standard_deviation": 0.19, "sites": 6}, "below_conduction_edge_in_hse06_ev": {"mean": 1.71, "standard_deviation": 0.32, "sites": 6}, "above_valence_edge_by_site_in_hse06_ev": [3.92, 4.2, 4.26, 4.37, 4.09, 3.91], "above_valence_edge_in_r2scan_ev": {"mean": 3.38, "standard_deviation": 0.18, "sites": 6}}, {"charges": "0/−1", "above_valence_edge_in_hse06_ev": {"mean": 4.9, "standard_deviation": 0.25, "sites": 6}, "below_conduction_edge_in_hse06_ev": {"mean": 0.93, "standard_deviation": 0.39, "sites": 6}, "above_valence_edge_by_site_in_hse06_ev": [4.61, 5.26, 4.91, 4.72, 5.11, 4.79], "above_valence_edge_in_r2scan_ev": {"mean": 4.07, "standard_deviation": 0.25, "sites": 6}}], "vertical_levels": [{"from_charge": "+2", "to_charge": "+1", "above_valence_edge_in_hse06_ev": {"mean": 4.71, "standard_deviation": 0.24, "sites": 6}, "below_conduction_edge_in_hse06_ev": {"mean": 1.12, "standard_deviation": 0.34, "sites": 6}, "above_valence_edge_by_site_in_hse06_ev": [4.87, 4.58, 4.51, 5.05, 4.82, 4.43]}, {"from_charge": "+1", "to_charge": "+2", "above_valence_edge_in_hse06_ev": {"mean": 1.78, "standard_deviation": 0.22, "sites": 6}, "below_conduction_edge_in_hse06_ev": {"mean": 4.06, "standard_deviation": 0.34, "sites": 6}, "above_valence_edge_by_site_in_hse06_ev": [1.68, 1.89, 1.91, 1.87, 1.95, 1.38]}, {"from_charge": "+1", "to_charge": "0", "above_valence_edge_in_hse06_ev": {"mean": 5.4, "standard_deviation": 0.11, "sites": 5}, "below_conduction_edge_in_hse06_ev": {"mean": 0.46, "standard_deviation": 0.28, "sites": 5}, "above_valence_edge_by_site_in_hse06_ev": [5.33, 5.37, 5.53, null, 5.48, 5.28], "notes_on_hse06": ["At 1 of the 6 sites there is no value, as a carrier lay away from the defect, the orbital nearest the gap wasn't the defect's, the changed state wasn't found on it, or a calculation failed. The mean leaves such sites out."]}, {"from_charge": "0", "to_charge": "+1", "above_valence_edge_in_hse06_ev": {"mean": 2.6, "standard_deviation": 0.36, "sites": 6}, "below_conduction_edge_in_hse06_ev": {"mean": 3.23, "standard_deviation": 0.38, "sites": 6}, "above_valence_edge_by_site_in_hse06_ev": [2.47, 3.0, 2.6, 3.06, 2.18, 2.31]}, {"from_charge": "0", "to_charge": "−1", "above_valence_edge_in_hse06_ev": {"mean": 6.15, "sites": 1}, "below_conduction_edge_in_hse06_ev": {"mean": 0.02, "sites": 1}, "above_valence_edge_by_site_in_hse06_ev": [6.15, null, null, null, null, null], "notes_on_hse06": ["At 5 of the 6 sites there is no value, as a carrier lay away from the defect, the orbital nearest the gap wasn't the defect's, the changed state wasn't found on it, or a calculation failed. The mean leaves such sites out."]}, {"from_charge": "−1", "to_charge": "0", "above_valence_edge_in_hse06_ev": {"mean": 3.46, "standard_deviation": 0.36, "sites": 6}, "below_conduction_edge_in_hse06_ev": {"mean": 2.37, "standard_deviation": 0.43, "sites": 6}, "above_valence_edge_by_site_in_hse06_ev": [3.2, 4.08, 3.48, 3.05, 3.57, 3.38]}], "u_by_charge_in_hse06_ev": {"+1": {"mean": 0.86, "standard_deviation": 0.16, "sites": 6}, "0": {"mean": 0.77, "standard_deviation": 0.27, "sites": 6}}, "states_in_hse06": [{"charge": "+2", "sites_where_it_is_the_lowest_of_the_charges_tried_somewhere_in_the_gap": 6, "sites_by_unpaired_electrons": {"0": 6}, "bonds_of_the_added_Nb": {"O": {"mean_number": 5.8, "mean_length_angstrom": 2.01}}, "formation_energy_in_r2scan_ev": {"mean": -0.98, "standard_deviation": 0.78, "sites": 6}}, {"charge": "+1", "sites_by_where_its_carriers_lie": {"on or beside the defect": 6}, "sites_where_it_is_the_lowest_of_the_charges_tried_somewhere_in_the_gap": 6, "sites_by_unpaired_electrons": {"1": 6}, "sites_by_element_with_most_spin": {"Nb": 6}, "spin_on_the_added_Nb_where_the_state_has_unpaired_electrons": {"mean": 0.77, "standard_deviation": 0.03, "sites": 6}, "bonds_of_the_added_Nb": {"O": {"mean_number": 5.5, "mean_length_angstrom": 2.06}}, "formation_energy_in_r2scan_ev": {"mean": 1.67, "standard_deviation": 0.69, "sites": 6}}, {"charge": "0", "sites_by_where_its_carriers_lie": {"on or beside the defect": 6}, "sites_where_it_is_the_lowest_of_the_charges_tried_somewhere_in_the_gap": 6, "sites_by_unpaired_electrons": {"2": 6}, "sites_by_element_with_most_spin": {"Nb": 6}, "spin_on_the_added_Nb_where_the_state_has_unpaired_electrons": {"mean": 1.55, "standard_deviation": 0.08, "sites": 6}, "bonds_of_the_added_Nb": {"O": {"mean_number": 5.7, "mean_length_angstrom": 2.18}}, "formation_energy_in_r2scan_ev": {"mean": 5.05, "standard_deviation": 0.56, "sites": 6}}, {"charge": "−1", "sites_by_where_its_carriers_lie": {"on or beside the defect": 6}, "sites_where_it_is_the_lowest_of_the_charges_tried_somewhere_in_the_gap": 6, "sites_by_unpaired_electrons": {"3": 5, "1": 1}, "sites_by_element_with_most_spin": {"Nb": 6}, "spin_on_the_added_Nb_where_the_state_has_unpaired_electrons": {"mean": 2.03, "standard_deviation": 0.63, "sites": 6}, "bonds_of_the_added_Nb": {"O": {"mean_number": 5.3, "mean_length_angstrom": 2.25}, "Si": {"mean_number": 0.2, "mean_length_angstrom": 2.83}}, "formation_energy_in_r2scan_ev": {"mean": 9.12, "standard_deviation": 0.6, "sites": 6}}], "film": {"cells": 6, "atoms_in_a_cell": {"La": 20, "O": 70, "Si": 20}, "atoms_of_all_its_cells_by_number_of_bonds_in_r2scan": {"La": {"6": 12, "7": 42, "8": 59, "9": 7}, "O": {"2": 26, "3": 247, "4": 147}, "Si": {"4": 120}}, "density_in_r2scan_rvv10_g_per_cm3": 4.7, "static_dielectric_constant_in_r2scan": 13.55, "electronic_dielectric_constant_in_r2scan": 3.26, "gap_in_hse06_ev": 5.83, "gap_in_r2scan_ev": 4.61, "cells_found_to_trap_one_hole_stably_with_nothing_added_in_hse06": "6 of 6", "level_of_that_hole_above_valence_edge_in_hse06_ev": {"mean": 1.02, "standard_deviation": 0.19, "sites": 6}, "cells_found_to_trap_one_electron_stably_with_nothing_added_in_hse06": "6 of 6", "level_of_that_electron_above_valence_edge_in_hse06_ev": {"mean": 5.15, "standard_deviation": 0.28, "sites": 6}}, "run_times": ["a batch of r²SCAN relaxations in our DFT code, 121 runs (110 atoms): 13 to 1,094 s each on 16 vCPUs (AMD EPYC, Intel Xeon).", "a batch of HSE06 relaxations in our DFT code, 41 runs (110 atoms): 48 to 865 s each on 16 vCPUs (AMD EPYC).", "a batch of HSE06 single points in our DFT code, 6 runs (110 atoms): 383 to 744 s each on 16 vCPUs (AMD EPYC)."]}